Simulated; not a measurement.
{"formula": "RuPd7Pt4", "space_group": "P-3m1", "property": "magnetic ordering temperature, exchange couplings and magnons", "method": {"name": "r²SCAN linear response, with a classical Monte Carlo", "program": "The DFT code and UppASD 6.0.2"}, "notes": ["The spins are turned slightly, with all the electrons free to relax, and the energy is mapped on E = −Σ J e·e over pairs of unit vectors, so a positive J favours parallel spins.", "The Curie–Weiss temperature is much rougher than an ordering temperature, and can have the wrong sign where couplings compete.", "A coupling's neighbours are the number of such pairs that an atom of its first site has, on average.", "An element's sites are numbered as they come in the structure.", "The values leave out spin–orbit coupling."], "caution": "Some of these results are doubtful; see the notes after them.", "structure": {"cell": {"a": 2.751, "c": 27.285}, "sites": [["Ru", "1a", 0, 0, 0], ["Pd", "1b", 0, 0, 0.5], ["Pd", "2c", 0, 0, 0.2487], ["Pd", "2d", "1/3", "2/3", 0.079], ["Pd", "2d", "1/3", "2/3", 0.3317], ["Pt", "2d", "1/3", "2/3", 0.584], ["Pt", "2d", "1/3", "2/3", 0.836]], "relaxed_in": "r²SCAN", "starting_structure": "a calculated one from the Alexandria database"}, "values": {"curie_temperature_K": 182, "mean_field_temperature_K": 255, "curie_weiss_temperature_K": 252, "model_keeps_the_order": true, "magnon_bandwidth_meV": 593, "mean_spins_with_what_they_induce_μB": {"Pd1": 0.37, "Pd2": 0.31, "Pd4": 0.34, "Pt1": 0.3}, "chief_couplings": [{"pair": "Pd1–Pd1", "distance_Å": 2.75, "neighbours": 6, "J_meV": 5.69}, {"pair": "Pd1–Pd1", "distance_Å": 5.5, "neighbours": 6, "J_meV": 2.23}, {"pair": "Pd2–Pd2", "distance_Å": 2.75, "neighbours": 6, "J_meV": 5.51}, {"pair": "Pd2–Pd2", "distance_Å": 16.81, "neighbours": 6, "J_meV": 0.05}, {"pair": "Pd2–Pd2", "distance_Å": 16.81, "neighbours": 6, "J_meV": 0.01}, {"pair": "Pd4–Pd4", "distance_Å": 2.75, "neighbours": 6, "J_meV": 5.91}, {"pair": "Pt1–Pt1", "distance_Å": 2.75, "neighbours": 6, "J_meV": 4.13}, {"pair": "Pd2–Pd4", "distance_Å": 2.77, "neighbours": 3, "J_meV": 5.77}, {"pair": "Pd1–Pt1", "distance_Å": 2.79, "neighbours": 6, "J_meV": 5.85}, {"pair": "Pd4–Pt1", "distance_Å": 2.79, "neighbours": 3, "J_meV": 4.93}]}, "ground_state": {"method": "r²SCAN", "program": "dft", "energy_above_hull_meV_per_atom": 35, "magnetic_order": "ferromagnetic", "kind_of_order_is_decided_in_this_method": false}, "notes_on_the_results": {"notes": ["In this calculation it is a metal. The moment on Ru (0.13 μB) counts as induced, and not as a spin. Induced moments are by Hirshfeld's partitioning.", "All of one atom's couplings add up to: Pd1 +74.8, Pd2 +57.1, Pd4 +72.2, Pt1 +58.7 meV. The model fades them out between 12 and 24 Å, and each sum is of the faded ones, though the chief couplings are given whole.", "In the model this order is stable against every small turn, so no spiral, canting or other order lies lower.", "In one direction its order has next to no stiffness, since its layers or chains are hardly coupled or since couplings cancel, and a lone layer or chain of such spins never quite orders. So the Monte Carlo's figure is only an estimate: the temperature at which the order spreads across the finite sample that was simulated, or across one of its layers. Whether and where the real crystal orders would depend on its anisotropy and on quantum fluctuations, which are left out. Couplings that oppose this order cancel 31% of those that favour it. The Monte Carlo's figure is sensitive to errors in that share.", "The magnons are from linear spin-wave theory without anisotropy, and the stiffness D of ħω = Dq² is 378 meV Å². That is an exchange stiffness A of 1.9 pJ/m. But the long waves depend too much on distant couplings for that to be given as a value. The higher magnons would be broadened by the electrons' spin flips. The model holds these small moments at a fixed size, so its magnons may be far off.", "The response is on a k-mesh of 648 points, with a smearing of 0.1 eV.", "Moments this small change their size as they turn, which the model leaves out, so the temperatures may be wrong by a factor of two or more.", "A metal's distant couplings converge slowly. In our test on 142 metals of up to 16 atoms, by the force theorem, a k-mesh 1.5 times as fine, with the couplings faded out by 36 Å, changed the mean-field temperature by a median 1%. It changed those stiffnesses and magnon speeds that we would give as values by a median 3%, and one in ten by over 14%, and it reversed the order's stability against small turns in 9 of the metals.", "The remaining notes are on the crystal's structure and ground state.", "The magnetic order is undecided, since the lowest states are too close to rank with confidence. DFT often gives a metal weak moments that the real one lacks, so this one's may not be real.", "Spin–orbit coupling takes the ground state's largest spin moment from 0.36 to 0.21 μB."]}, "run_times": {"this_property": ["r²SCAN single point (12 atoms, 100 k-points, spin-polarised, light settings): 10 s on 4 vCPUs (Intel Xeon).", "r²SCAN single point with exchange couplings (12 atoms, 648 k-points, spin-polarised): 42 min on 16 vCPUs (Intel Xeon).", "UppASD, classical Heisenberg Monte Carlo temperature scan with the model's ground state and spin waves (7 spins and 7,633 couplings per cell, supercells of some thousands of spins): 15 min on 4 vCPUs (AMD EPYC).", "Together these used 12 vCPU-hours."]}}